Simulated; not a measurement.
{"material": "ZrO2 with Y on 6.25% of the cation sites and compensating vacancies on 1.56% of the O sites, as a (111) film at 0% biaxial strain", "series": ["Fluorite oxides with 2 Y on cation sites and 1 anion vacancy, in a cell of 32 formula units, as a (111) film at 0% strain: the host changes", "ZrO2 with 2 X on cation sites and 1 anion vacancy, in a cell of 32 formula units, as a (111) film at 0% strain: the element X changes", "ZrO2 with 2n Y on cation sites and n anion vacancies, in a cell of 32 formula units, as a (111) film at 0% strain: the number n changes", "ZrO2 with 2 Y on cation sites and 1 anion vacancy, in a cell of 32 formula units, as a (111) film: the strain changes"], "method": "Plane-wave PAW DFT in our DFT code, with static nuclei, in a neutral periodic cell of 32 formula units, Zr30Y2O63. Structures were searched with the learned potential PET-MAD, which also proposed the steps, and relaxed on r²SCAN+rVV10's forces at the k-point (¼, ¼, ¼). Values in r²SCAN, PBEsol and LDA are each relaxed again in that functional, on its own lattice, and HSE06's are single points on the r²SCAN+rVV10 structures. Energies, gaps and charges are taken on four k-points that include Γ, after a search for lower electronic states, which also tries spin in the main method, and in the others if the gap is narrow. A gap is between the last filled and the first empty level there, a defect's included. The smooth cutoff is centred at 570 eV, or 510 eV in HSE06. The film is a bulk cell with no surfaces, whose plane is held at this strain from the same composition's stress-free polar phase (positive is tensile). It can stretch and shear out of that plane. The polar phase's long axis is a, its polar and spacer layers alternate along b, and its polar axis is c. Space groups are those of the pure oxides. Each phase was tested for a plateau by relaxing its atoms further, towards 0.001 eV/Å, and then its cell if they moved, and any fall of over 0.5 meV per formula unit was kept. The cations are in one fixed quasi-random arrangement. Coordinations are Hoppe's effective ones, with their weighted bond lengths. PET-MAD tried each compensating vacancy or guest anion on each site in turn, separately in each stress-free phase. The search for the tetragonal phase leans against forms in which Hf and Zr lose their eighth bond, and of two searches for a sevenfold phase, one that keeps it whole is preferred to one that half collapses. Each rival phase is clamped to the same plane, in the lowest of the orientations that fit it best. The polar phase has the film's named orientation, and is listed again in its own lowest one, which is the fair match for its rivals. Lattices are in the first one's axes. The orientations that are tried follow the pure phase's shape and symmetry, so with dopants or vacancies an untried one can lie lower. Only a second search, over more orientations, found the monoclinic phase. The first search's cell relaxed to a structure nearer to the tetragonal phase, and ended 65.7 meV per formula unit lower in r²SCAN+rVV10. The other methods keep the main one's orientations, which needn't be their lowest, as the functionals differ in how far they favour a denser one. A phase that wasn't found may last in an orientation that fits less well. Two cells' levels are lined up by the mean electrostatic potential at their O atoms. There is no vibrational, surface or interface energy.", "known_errors": ["The checks against measurements give mean differences, for r²SCAN+rVV10 unless another method is named. Our marks were set beforehand. A value's is in brackets, and changes between compositions or stresses have to be within 50% of their size, with 80% going the right way.", "The polar phase's lattice constants, against measured ones of HfO2 with Ce, Y or Zr and of ZrO2: 0.6% off on 16 values (mark 1%). This met our marks.", "The HSE06 gap, against a film of Hf0.5Zr0.5O2: 6% too high on 1 value (mark 10%). This met our marks.", "The tetragonal phase's energy over the monoclinic's at 0 K, against the heats of that change in hot HfO2 and ZrO2: 28% too high on 2 values (mark 30%); the change is 98% off. This missed our marks.", "Whether the dopants with which one lab found a high remanent polarisation (Y, La, Sr, Ba, Nd, Sm and Er) favour polar over monoclinic HfO2, at 6.25%, more than those with a low one (Al, Ga, In, Mg, Co and Ni): 42 of 42 pairs go the right way. This met our marks. The order within either group wasn't tested.", "Which way HfO2's phases move with more Y, Sr, Ba, Mg or Ce, against experiment: 5 of 6 go the right way. This met our marks. The wrong one is Mg's.", "Other dopants weren't checked, nor the effects of vacancies or strain.", "VASP's r²SCAN+rVV10 differs by 6% on 23 energies (of 36 meV per formula unit on average).", "In undoped crystals, on 33 energies (of 47 meV per formula unit on average), the differences from the RPA are 6% for r²SCAN+rVV10, 33% for r²SCAN, 13% for PBEsol, 35% for LDA and 50% for HSE06.", "A doped cell's stress-free phases are searched twice, the second time harder. So a lower form may remain.", "Another quasi-random arrangement of the dopants changed 84 energies between phases by 24% on average, and 28 meV per formula unit at most."], "energy_over_the_polar_phase_meV_per_formula_unit": {"monoclinic (P2₁/c)": {"r²SCAN+rVV10": 69.7, "r²SCAN": 69.5, "PBEsol": 62.8, "LDA": 68.6, "HSE06": 73.8, "methods_agree_on_the_sign": "yes"}, "antipolar orthorhombic (Pbca)": {"r²SCAN+rVV10": -8.7, "r²SCAN": -5.2, "PBEsol": -6.5, "LDA": -8.3, "HSE06": -2.6, "methods_agree_on_the_sign": "yes"}, "tetragonal (P4₂/nmc)": {"r²SCAN+rVV10": -0.5, "r²SCAN": 5.5, "PBEsol": 0.0, "LDA": -18.5, "HSE06": 6.5, "methods_agree_on_the_sign": "no"}, "best-oriented polar": {"r²SCAN+rVV10": 0.0, "r²SCAN": 0.0, "PBEsol": 0.0, "LDA": 0.0, "HSE06": 0.0, "methods_agree_on_the_sign": "too close to tell"}}, "lowest_of_these": {"r²SCAN+rVV10": "antipolar", "r²SCAN": "antipolar", "PBEsol": "antipolar", "LDA": "tetragonal", "HSE06": "antipolar"}, "changes": {"from": "ZrO2 with Y on 6.25% of the cation sites and compensating vacancies on 1.56% of the O sites, stress-free", "the monoclinic (P2₁/c) phase's energy over that of the polar phase in the film's named orientation, in meV per formula unit": {"r²SCAN+rVV10": 95.0, "r²SCAN": 111.8, "PBEsol": 106.6, "LDA": 97.8, "HSE06": 130.7, "methods_agree_on_the_sign": "yes"}, "the antipolar orthorhombic (Pbca) phase's energy over that of the polar phase in the film's named orientation, in meV per formula unit": {"r²SCAN+rVV10": 0.0, "r²SCAN": 0.0, "PBEsol": 0.0, "LDA": 0.0, "HSE06": 0.1, "methods_agree_on_the_sign": "too close to tell"}, "the tetragonal (P4₂/nmc) phase's energy over that of the polar phase in the film's named orientation, in meV per formula unit": {"r²SCAN+rVV10": 2.3, "r²SCAN": 1.6, "PBEsol": 2.4, "LDA": 4.4, "HSE06": 2.1, "methods_agree_on_the_sign": "too close to tell"}, "the polar phase's gap, in eV": {"r²SCAN+rVV10": 0.0, "r²SCAN": -0.01, "PBEsol": 0.0, "LDA": 0.01, "HSE06": 0.01, "methods_agree_on_the_sign": "too close to tell"}, "the polar phase's last filled and first empty levels, in eV": {"HSE06": [0.0, 0.0]}}, "phases": {"polar orthorhombic (Pca2₁)": {"search": "PET-MAD relaxed 17 starts, of which 17 kept this phase, and r²SCAN+rVV10 refined 1.", "r²SCAN+rVV10": {"a_b_c_A": [5.276, 5.078, 5.117], "volume_per_cation_site_A3": 34.27, "by_element": {"Y": {"coordination": 6.4, "bond_A": 2.261, "bader_charge_e": 2.24}, "Zr": {"coordination": 6.6, "bond_A": 2.144, "bader_charge_e": 2.69}, "O": {"coordination": 3.4, "bond_A": 2.148, "bader_charge_e": -1.35}}, "mean_anion_shifts_from_fluorite_A": {"tetragonal_along_a": 0.344, "polar_along_c": 0.268, "antipolar_along_c": 0.262}, "mean_stress_in_the_plane_GPa": 0.1, "rms_shift_from_the_pure_phase_A": 0.1}, "r²SCAN": {"a_b_c_A": [5.29, 5.089, 5.132]}, "PBEsol": {"a_b_c_A": [5.26, 5.067, 5.105]}, "LDA": {"a_b_c_A": [5.215, 5.033, 5.066]}, "gap_eV": {"r²SCAN+rVV10": 3.73, "r²SCAN": 3.8, "PBEsol": 3.34, "LDA": 3.32, "HSE06": 4.84}, "lowest_sites_found": [{"what": "anion vacancy", "bonded_sites": ["Y", "Zr", "Zr"], "nearest_dopant_A": 2.0}]}, "monoclinic (P2₁/c)": {"search": "PET-MAD relaxed 30 starts, of which 24 kept this phase, and r²SCAN+rVV10 refined 8.", "r²SCAN+rVV10": {"a_b_c_A": [5.093, 5.298, 4.969], "angles_deg": [89.1, 93.8, 89.6], "volume_per_cation_site_A3": 33.43, "by_element": {"Y": {"coordination": 6.7, "bond_A": 2.256, "bader_charge_e": 2.23}, "Zr": {"coordination": 6.5, "bond_A": 2.126, "bader_charge_e": 2.67}, "O": {"coordination": 3.3, "bond_A": 2.127, "bader_charge_e": -1.34}}, "mean_stress_in_the_plane_GPa": -7.9}, "r²SCAN": {"a_b_c_A": [5.114, 5.31, 4.977], "angles_deg": [89.1, 93.8, 89.6]}, "PBEsol": {"a_b_c_A": [5.081, 5.291, 4.951], "angles_deg": [89.1, 93.9, 89.5]}, "LDA": {"a_b_c_A": [5.031, 5.254, 4.918], "angles_deg": [89.0, 93.9, 89.6]}, "gap_eV": {"r²SCAN+rVV10": 3.83, "r²SCAN": 3.93, "PBEsol": 3.46, "LDA": 3.38, "HSE06": 4.96}, "last_filled_and_first_empty_levels'_shifts_from_the_polar_phase_eV": {"HSE06": [-0.2, -0.07]}, "lowest_sites_found": [{"what": "anion vacancy", "bonded_sites": ["Zr", "Zr", "Zr"], "nearest_dopant_A": 3.5}]}, "antipolar orthorhombic (Pbca)": {"search": "PET-MAD relaxed 22 starts, of which 22 kept this phase, and r²SCAN+rVV10 refined 2.", "r²SCAN+rVV10": {"a_b_c_A": [5.271, 5.055, 5.115], "angles_deg": [90.2, 90.1, 90.3], "volume_per_cation_site_A3": 34.07, "by_element": {"Y": {"coordination": 6.4, "bond_A": 2.259, "bader_charge_e": 2.24}, "Zr": {"coordination": 6.7, "bond_A": 2.148, "bader_charge_e": 2.69}, "O": {"coordination": 3.4, "bond_A": 2.151, "bader_charge_e": -1.35}}, "mean_stress_in_the_plane_GPa": 0.5}, "r²SCAN": {"a_b_c_A": [5.281, 5.068, 5.129], "angles_deg": [90.2, 90.1, 90.4]}, "PBEsol": {"a_b_c_A": [5.257, 5.044, 5.103], "angles_deg": [90.2, 90.1, 90.3]}, "LDA": {"a_b_c_A": [5.216, 5.009, 5.062], "angles_deg": [90.2, 90.0, 90.3]}, "gap_eV": {"r²SCAN+rVV10": 3.85, "r²SCAN": 3.92, "PBEsol": 3.44, "LDA": 3.41, "HSE06": 4.94}, "last_filled_and_first_empty_levels'_shifts_from_the_polar_phase_eV": {"HSE06": [-0.1, 0.0]}, "lowest_sites_found": [{"what": "anion vacancy", "bonded_sites": ["Y", "Zr", "Zr"], "nearest_dopant_A": 2.0}]}, "tetragonal (P4₂/nmc)": {"search": "PET-MAD relaxed 19 starts, of which 19 kept this phase, and r²SCAN+rVV10 refined 4.", "r²SCAN+rVV10": {"a_b_c_A": [5.202, 5.094, 5.105], "angles_deg": [89.9, 91.0, 90.7], "volume_per_cation_site_A3": 33.81, "by_element": {"Y": {"coordination": 7.7, "bond_A": 2.315, "bader_charge_e": 2.26}, "Zr": {"coordination": 6.7, "bond_A": 2.156, "bader_charge_e": 2.69}, "O": {"coordination": 3.4, "bond_A": 2.164, "bader_charge_e": -1.35}}, "mean_stress_in_the_plane_GPa": 0.6, "rms_shift_from_the_pure_phase_A": 0.12, "share_of_Hf_and_Zr_with_eight_bonds_of_those_that_vacancies_allow": 0.99}, "r²SCAN": {"a_b_c_A": [5.222, 5.105, 5.116], "angles_deg": [89.9, 90.9, 90.6]}, "PBEsol": {"a_b_c_A": [5.181, 5.082, 5.093], "angles_deg": [89.9, 91.0, 90.8]}, "LDA": {"a_b_c_A": [5.124, 5.044, 5.057], "angles_deg": [89.9, 91.1, 91.0]}, "gap_eV": {"r²SCAN+rVV10": 4.54, "r²SCAN": 4.55, "PBEsol": 3.98, "LDA": 3.93, "HSE06": 5.67}, "last_filled_and_first_empty_levels'_shifts_from_the_polar_phase_eV": {"HSE06": [-0.15, 0.68]}, "lowest_sites_found": [{"what": "anion vacancy", "bonded_sites": ["Zr", "Zr", "Zr", "Zr"], "nearest_dopant_A": 4.0}]}, "best-oriented polar": {"search": "PET-MAD relaxed 21 starts, of which 21 kept this phase, and r²SCAN+rVV10 refined 2.", "r²SCAN+rVV10": {"a_b_c_A": [5.276, 5.078, 5.117], "volume_per_cation_site_A3": 34.27, "by_element": {"Y": {"coordination": 6.4, "bond_A": 2.261, "bader_charge_e": 2.24}, "Zr": {"coordination": 6.6, "bond_A": 2.144, "bader_charge_e": 2.69}, "O": {"coordination": 3.4, "bond_A": 2.148, "bader_charge_e": -1.35}}, "mean_stress_in_the_plane_GPa": 0.1}, "r²SCAN": {"a_b_c_A": [5.29, 5.089, 5.132]}, "PBEsol": {"a_b_c_A": [5.26, 5.067, 5.105]}, "LDA": {"a_b_c_A": [5.215, 5.033, 5.066]}, "gap_eV": {"r²SCAN+rVV10": 3.73, "r²SCAN": 3.8, "PBEsol": 3.34, "LDA": 3.32, "HSE06": 4.84}, "last_filled_and_first_empty_levels'_shifts_from_the_polar_phase_eV": {"HSE06": [0.0, 0.0]}}, "non-polar orthorhombic (Pbcn)": {"not_found": "It wasn't found without stress, so it wasn't tried as a film."}}, "r²SCAN+rVV10_structure_of_the_polar_phase": {"cell_A": [[10.551, 0.003, 0.012], [-0.01, 10.155, 0.012], [-0.01, 0.003, 10.235]], "fractional_positions": {"Y": "0.0119 0.0046 0.0035; 0.2348 0.5139 0.2589", "Zr": "0.0149 0.0091 0.4981; 0.9832 0.2444 0.2499; 0.9822 0.2418 0.7503; 0.0157 0.5086 0.0004; 0.0141 0.5089 0.5030; 0.9851 0.7417 0.2495; 0.9836 0.7401 0.7500; 0.2355 0.0123 0.2530; 0.2324 0.0052 0.7458; 0.2588 0.2319 0.9823; 0.2637 0.2408 0.5020; 0.2343 0.5083 0.7496; 0.2648 0.7421 0.9984; 0.2649 0.7453 0.5026; 0.5152 0.0077 0.0029; 0.5160 0.0056 0.5033; 0.5025 0.2371 0.2592; 0.4864 0.2417 0.7514; 0.5135 0.5099 0.9960; 0.5122 0.5120 0.4960; 0.4847 0.7444 0.2485; 0.4848 0.7414 0.7500; 0.7404 0.0067 0.2498; 0.7348 0.0077 0.7519; 0.7647 0.2433 0.0001; 0.7668 0.2421 0.5018; 0.7328 0.5114 0.2489; 0.7328 0.5084 0.7474; 0.7667 0.7387 0.9957; 0.7656 0.7428 0.4999", "O": "0.1428 0.1504 0.1271; 0.1161 0.1479 0.3750; 0.1326 0.1432 0.6229; 0.1203 0.1470 0.8675; 0.0713 0.4037 0.1748; 0.1754 0.4069 0.4435; 0.0641 0.4113 0.6860; 0.1867 0.4103 0.9353; 0.1284 0.6539 0.1229; 0.1137 0.6473 0.3796; 0.1352 0.6433 0.6264; 0.1153 0.6394 0.8738; 0.0709 0.9125 0.1980; 0.1876 0.9162 0.4354; 0.0663 0.9074 0.6765; 0.1871 0.9037 0.9200; 0.3857 0.1401 0.1264; 0.3708 0.1106 0.3761; 0.3860 0.1087 0.6253; 0.3665 0.0999 0.8737; 0.4145 0.3566 0.4013; 0.3167 0.3393 0.6794; 0.4271 0.3423 0.9284; 0.3861 0.6096 0.1237; 0.3702 0.6200 0.3809; 0.3836 0.6052 0.6267; 0.3654 0.6077 0.8742; 0.3224 0.8524 0.1716; 0.4329 0.8471 0.4261; 0.3203 0.8413 0.6774; 0.4372 0.8399 0.9291; 0.6391 0.1421 0.1287; 0.6202 0.1405 0.3810; 0.6360 0.1437 0.6292; 0.6116 0.1429 0.8795; 0.5542 0.4076 0.1723; 0.6714 0.4016 0.4202; 0.5649 0.4063 0.6711; 0.6782 0.4068 0.9235; 0.6336 0.6434 0.1245; 0.6151 0.6440 0.3741; 0.6323 0.6423 0.6227; 0.6166 0.6435 0.8729; 0.5675 0.9140 0.1819; 0.6838 0.9079 0.4284; 0.5672 0.9083 0.6791; 0.6818 0.9105 0.9316; 0.8812 0.1149 0.1316; 0.8663 0.1069 0.3784; 0.8848 0.1065 0.6256; 0.8593 0.1125 0.8727; 0.8136 0.3468 0.1778; 0.9277 0.3444 0.4274; 0.8168 0.3431 0.6758; 0.9336 0.3396 0.9308; 0.8826 0.6060 0.1245; 0.8631 0.6064 0.3743; 0.8824 0.6071 0.6251; 0.8641 0.5983 0.8737; 0.8211 0.8439 0.1726; 0.9324 0.8408 0.4299; 0.8151 0.8409 0.6782; 0.9278 0.8294 0.9218"}}, "run_times": ["one phase's search with PET-MAD, and its r²SCAN+rVV10 relaxations in our DFT code, 5 runs (95 atoms): 616 to 1,074 s each on 4 vCPUs (AMD EPYC).", "one phase's search with PET-MAD, and its r²SCAN+rVV10 relaxations in our DFT code, 5 runs (95 atoms): 674 to 1,140 s each on 8 vCPUs (AMD EPYC).", "tighter r²SCAN+rVV10 relaxations of the phases in our DFT code, 6 runs (95 atoms): 55 to 137 s each on 8 vCPUs (AMD EPYC, Intel Xeon).", "one phase's r²SCAN+rVV10 relaxations in our DFT code as a clamped film, with starts and steps from PET-MAD, 6 runs (95 atoms): 202 to 559 s each on 8 vCPUs (AMD EPYC).", "r²SCAN+rVV10 single points in our DFT code, with a search for lower electronic states and Bader charges (95 atoms): 1,075 s on 8 vCPUs (AMD EPYC).", "the phases, bands and saddle relaxed again in r²SCAN, in our DFT code, with steps from PET-MAD, 2 runs (95 atoms): 86 to 1,612 s each on 8 vCPUs (AMD EPYC).", "tighter r²SCAN relaxations of the phases in our DFT code, 2 runs (95 atoms): 39 to 124 s each on 8 vCPUs (AMD EPYC).", "r²SCAN single points in our DFT code, with a search for lower electronic states (95 atoms): 447 s on 8 vCPUs (AMD EPYC).", "the phases, bands and saddle relaxed again in PBEsol, in our DFT code, with steps from PET-MAD, 2 runs (95 atoms): 68 to 1,157 s each on 8 vCPUs (AMD EPYC).", "tighter PBEsol relaxations of the phases in our DFT code, 2 runs (95 atoms): 36 to 750 s each on 8 vCPUs (AMD EPYC, Intel Xeon).", "PBEsol single points in our DFT code, with a search for lower electronic states (95 atoms): 122 s on 8 vCPUs (AMD EPYC).", "the phases, bands and saddle relaxed again in LDA, in our DFT code, with steps from PET-MAD, 2 runs (95 atoms): 66 to 2,322 s each on 8 vCPUs (AMD EPYC, Intel Xeon).", "tighter LDA relaxations of the phases in our DFT code, 2 runs (95 atoms): 30 to 397 s each on 8 vCPUs (AMD EPYC, Intel Xeon).", "LDA single points in our DFT code, with a search for lower electronic states (95 atoms): 138 s on 8 vCPUs (Intel Xeon).", "HSE06 single points in our DFT code, with a search for lower electronic states (95 atoms): 1,101 s on 16 vCPUs (AMD EPYC).", "HSE06 single points in our DFT code, with a search for lower electronic states (95 atoms): 58 s on one H100."]}